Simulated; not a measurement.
{"material": "amorphous Ge₂₁Si₁₆Te₆₃", "family": "chalcogenide glasses", "design": {"Ge": 21, "As": 0, "Sb": 0, "Si": 16, "Ga": 0, "chalcogens": {"Te": 100}}, "nominal_atomic_percent": {"Ge": 21, "Si": 16, "Te": 63.0}, "method": "A learned potential (a NEP fitted to r²SCAN-D3) cooled 16 melts of about 400 atoms from 1400 K at 0.5 K/ps in LAMMPS. The melts were cooled under 0.1 GPa, which was then released. The densities and neighbours are the potential's, at 300 K, over the 16 that stayed amorphous. The mean coordination counts an atom's neighbours, which lie within 1.18 times the sum of the covalent radii. The neighbours are counted in the same way. The rest are means over small cells, which the potential quenched faster. r²SCAN-D3 in the DFT code relaxed the atoms without spin, in a cell whose volume the potential had set, and HSE06 was run on the result. A gap lies between a cell's highest filled and lowest empty levels at Γ. The gap without tail states leaves about four orbitals per hundred atoms out of each band. The formation energy is from the elements' crystals, with no correction. The quench is many orders of magnitude faster than any real melt's, and the glass has no hydrogen or pores, so a deposited film may be denser or lighter. This composition may crystallise or unmix when it is really melted. In tests r²SCAN-D3 lowered the potential's resting cells by 20 to 75 meV/atom, so the potential's structures are approximate.", "check_against_measurements": {"summary": "This method's density was compared with 44 bulk chalcogenide glasses. It was 5% low on average and 12% low at worst, and a change between any two was off by 4.4% (root mean square). Between like glasses of one series it did no better than keeping the volume of an atom constant. The error follows the composition, for a reason that is unchecked. Ge–As–Se glasses with at most 25% Ge and at least 60% Se were 6 to 10% too light and GeS₂ 12%, while selenides with 33 to 40% Ge were within 2%, glasses with Ga within about 3%, and tellurides 0 to 5% too light. The number density is the same quantity over the known mean mass, so it has the same errors. No deposited film was compared, and nor was any gap, formation energy or coordination number.", "properties": {"density": {"bar": "met", "least_change_taken_as_resolved": "13%"}, "number density": {"bar": "met", "least_change_taken_as_resolved": "13%"}}}, "density_g_per_cm3": {"mean": 4.784, "standard_error": 0.013}, "atoms_per_nm3": {"mean": 28.769, "standard_error": 0.081}, "mean_coordination": {"mean": 2.769, "standard_error": 0.006}, "formation_energy_ev_per_atom": {"mean": 0.045, "standard_error": 0.003}, "r2scan_gap_ev": {"mean": 0.462, "standard_error": 0.07}, "r2scan_gap_without_tail_states_ev": {"mean": 1.015, "standard_error": 0.034}, "hse06_gap_ev": {"mean": 0.716, "standard_error": 0.091}, "hse06_gap_without_tail_states_ev": {"mean": 1.355, "standard_error": 0.037}, "each_glass_density_g_per_cm3": [4.723, 4.751, 4.782, 4.782, 4.805, 4.731, 4.849, 4.808, 4.765, 4.722, 4.811, 4.825, 4.686, 4.892, 4.831, 4.775], "neighbours": {"Ge": {"Ge": {"number": 0.388, "distance_angstrom": 2.557}, "Si": {"number": 0.124, "distance_angstrom": 2.434}, "Te": {"number": 3.179, "distance_angstrom": 2.703}}, "Si": {"Ge": {"number": 0.162, "distance_angstrom": 2.434}, "Si": {"number": 0.385, "distance_angstrom": 2.362}, "Te": {"number": 3.453, "distance_angstrom": 2.537}}, "Te": {"Ge": {"number": 1.06, "distance_angstrom": 2.703}, "Si": {"number": 0.877, "distance_angstrom": 2.537}, "Te": {"number": 0.213, "distance_angstrom": 2.887}}}, "small_cells": {"asked": 6, "relaxed": 6, "with_hse06": 6, "whose_relaxation_ended_early": 0, "with_crystalline_order": 0}, "run_times": ["a learned potential's quench at 0.5 K/ps in LAMMPS, 4 melts to a run, 4 runs (400 atoms): 4,912 to 5,155 s each on 4 vCPUs (AMD EPYC).", "a learned potential's quench of 6 small cells in LAMMPS (81 atoms): 200 s on 4 vCPUs (AMD EPYC).", "r²SCAN-D3 relaxation, 6 runs (81 atoms): 141 to 255 s each on 16 vCPUs (AMD EPYC).", "r²SCAN-D3 single point, 6 runs (81 atoms): 9 to 23 s each on 16 vCPUs (AMD EPYC, Intel Xeon).", "HSE06 single point, 6 runs (81 atoms): 27 to 50 s each on 16 vCPUs (AMD EPYC, Intel Xeon)."]}